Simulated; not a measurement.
{"formula": "V2CoRh9", "space_group": "P4/mmm", "property": "magnetic ground state among collinear orders", "method": {"name": "r²SCAN", "program": "dft", "known_error": "On metals of V to Ni other than oxides and halides in our tests, it told rightly whether a magnet has a net moment or is an antiferromagnet in 82 of 96, made strong magnets' net moments 14% too large on average, and gave moments to 13 of 22 that have no magnetic order. Its competing phases and elements may have used any of our builds. Put on one zero, their energies agreed within 0.13 meV per atom in nine of ten, but about one magnetic run in fifty ended in another state."}, "notes": ["The moments are spins alone, and a site's is that within a sphere whose radius is about 0.4 of its atom's shortest bond.", "A label such as Rh4 counts that element's sites, in the structure's order.", "r²SCAN puts the magnetic metals Cr, Fe and Co too low in energy beside many of their compounds, so one that has been made can seem unstable, most of all where that element is among its competing phases.", "Plain r²SCAN's moments in the antiferromagnetic metals that we tested were about right where the measured ones are large, but 1 to 2 μB too high where those are about 2 μB or less. Plain r²SCAN also gives moments, small or large, to many metals that have no magnetic order."], "caution": "Some of these results are doubtful; see the notes after them.", "structure": {"cell": {"a": 3.77, "c": 11.3}, "sites": [["V", "2g", 0, 0, 0.3292], ["Co", "1a", 0, 0, 0], ["Rh", "1c", 0.5, 0.5, 0], ["Rh", "2e", 0, 0.5, 0.5], ["Rh", "2h", 0.5, 0.5, 0.3344], ["Rh", "4i", 0, 0.5, 0.1693]], "relaxed_in": "r²SCAN", "starting_structure": "a calculated one from the Alexandria database"}, "values": {"magnetic_order": "antiferromagnetic", "kind_of_order_is_decided_in_this_method": true, "net_moment_μB_per_formula_unit": 0.0, "site_moments_μB": {"V": [0.12, -0.12], "Co": [2.26, -2.26], "Rh4": [0.08, -0.08, 0.0]}, "list_of_orders": [{"order": "spins opposed in none of the Co–Co pairs at 3.77 Å and all at 11.32 Å", "energy_meV_per_magnetic_atom": -7.4}, {"order": "the ground state's order (spins opposed in half of the Co–Co pairs at 3.77 Å and all at 11.32 Å)", "energy_meV_per_magnetic_atom": -4.1}, {"order": "parallel spins", "energy_meV_per_magnetic_atom": 0}, {"order": "spins opposed in half of the Co–Co pairs at 3.77 Å and none at 11.32 Å", "energy_meV_per_magnetic_atom": 4.2}, {"order": "spins opposed in all of the Co–Co pairs at 3.77 Å and all at 11.32 Å", "energy_meV_per_magnetic_atom": 15.1}]}, "ground_state": {"method": "r²SCAN", "program": "dft", "energy_above_hull_meV_per_atom": 20}, "notes_on_the_results": {"notes": ["By their coarse meshes of k-points, the list's energies can be several meV off.", "Spins are opposed in half of the Co–Co pairs at 3.77 Å and in all at 5.33 Å. The spins form alternating (101) layers, 3.6 Å apart.", "This is the lowest state found from nine collinear starts. The list's distances and energies, per Co, are from rougher runs with fewer k-points, on the structure relaxed from parallel spins. With the two compared states relaxed and with the full k-points, this state lies 4.5 meV per Co below parallel spins. The order that is lowest in the list ends 5.2 meV per Co above this one. The list leaves out further states, from +17.4 up."]}}